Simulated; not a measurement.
{"formula": "ZrPN3", "space_group": "C2/c", "property": "band gap", "method": {"name": "HSE06, without phonons or spin–orbit coupling, but for the values that name the coupling", "program": "dft", "known_error": "In our tests on 150 semiconductors to which it gave 1 to 4 eV, HSE06 missed the measured gap by 0.3 eV on average, and was up to about 1 eV too narrow in ionic ones."}, "notes": ["HSE06's band edges were sought on its k-mesh, at points where the ground state's bands lie at or near their edges, and where its own levels pointed to a narrower gap. So a place that symmetry doesn't fix is usually taken from those bands, and is only rough.", "Coordinates of k are in the reciprocal axes of the conventional cell."], "values": {"band_gap_eV": 3.17, "gap_type": "indirect", "valence_top_at": "zone-boundary point k = (1, 0, 0)", "conduction_bottom_at": "near k = (0.14, 0, −0.41)", "least_direct_gap_eV": 3.62, "least_direct_gap_at": "near k = (0.11, 0, −0.42)", "band_gap_with_spin_orbit_eV": 3.17}, "structure": {"cell": {"a": 9.821, "b": 8.862, "c": 5.261, "beta": 105.36}, "sites": [["Zr", "4e", 0, 0.1034, 0.25], ["Zr", "4e", 0, 0.6739, 0.25], ["P", "8f", 0.2097, 0.4079, 0.2533], ["N", "8f", 0.1211, 0.1043, 0.6561], ["N", "8f", 0.1285, 0.2578, 0.1343], ["N", "8f", 0.1435, 0.4698, 0.5002]], "relaxed_in": "r²SCAN", "starting_structure": "a calculated one from the Alexandria database"}, "ground_state": {"method": "r²SCAN", "program": "dft", "energy_above_hull_meV_per_atom": 0, "band_gap_eV": 2.39, "magnetic_order": "none"}, "notes_on_the_results": {"notes": ["Spin–orbit coupling doesn't change the gap in r²SCAN on this structure, and so is taken not to change HSE06's."]}, "run_times": {"this_property": ["HSE06 single point with band energies (20 atoms, 54 k-points, bands at 8 k-points): 28 s on 16 vCPUs (AMD EPYC).", "r²SCAN+SOC single point with band energies (20 atoms, 48 k-points, with a search for the band edges over many further k-points): 17 s on 16 vCPUs (AMD EPYC).", "Together these used 12 vCPU-minutes.", "Of these, the runs added for a study of the band edges with spin–orbit coupling (methods run: r²SCAN+SOC) used 4.5 vCPU-minutes.", "A calculation may also rest on runs that weren't added for it."]}}